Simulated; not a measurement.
{"formula": "SrSO4", "space_group": "Pnma", "property": "relaxed structure and ground state", "method": {"name": "vdW-DF3-opt2", "program": "VASP 6.6.1", "in_general": "The crystal is relaxed with density functional theory in VASP, a plane-wave PAW code, using vdW-DF3-opt2, a nonlocal van der Waals functional, with spin. DFT starts from a learned potential's guess (PET-MAD or PET-OMat) where that lies near the starting structure, and from the starting structure too where the guess goes far. A few collinear magnetic orders are tried wherever a moment survives, and the relaxation keeps the starting symmetry unless such an order lowers it. All this is at 0 K, for perfectly ordered crystals, without zero-point energy, spin–orbit coupling or a Hubbard U. VASP gives the energies, forces and stresses, and our own optimiser moves the atoms and the cell, with the stress corrected for the finite cutoff."}, "structure": {"cell": {"a": 8.347, "b": 5.337, "c": 6.868}, "sites": [["Sr", "4c", 0.1833, 0.25, 0.1575], ["S", "4c", 0.0635, 0.25, 0.6845], ["O", "4c", 0.1978, 0.25, 0.5418], ["O", "4c", 0.4051, 0.25, 0.9106], ["O", "8d", 0.0786, 0.0225, 0.8123]], "relaxed_in": "vdW-DF3-opt2", "starting_structure": "a measured one from the Crystallography Open Database", "before_relaxation": {"space_group": "Pnma", "cell": {"a": 8.355, "b": 5.346, "c": 6.867}, "sites": [["Sr", "4c", 0.1839, 0.25, 0.1582], ["S", "4c", 0.062, 0.25, 0.685], ["O", "4c", 0.1929, 0.25, 0.5418], ["O", "4c", 0.4048, 0.25, 0.9077], ["O", "8d", 0.0778, 0.0256, 0.8107]]}}, "values": {"volume_Å3_per_atom": 12.75, "density_g_per_cm3": 3.99, "formation_energy_eV_per_atom": -2.376, "band_gap_eV": 6.08, "least_direct_gap_eV": 6.14, "magnetic_order": "none"}, "measured": ["Measured at an unlisted temperature: a = 8.355 Å, b = 5.346 Å and c = 6.867 Å (Jacobsen et al., The Canadian Mineralogist 36, 1053, 1998; COD 9004483). The relaxed volume is 0.2% smaller. In the measured cell, the relaxed fractional coordinates put every atom within 0.05 Å of its measured place."], "notes_on_the_results": {"notes": ["Relaxed SrSO₄: space group Pnma, 24 atoms in the primitive cell, 12.75 Å³ per atom, 3.99 g/cm³", "Neighbours: Sr has 10 O at 2.51 to 2.96 Å [2 more O at 3.27 Å]. S has 4 O (1 at 1.48, 1 at 1.49 and 2 at 1.50 Å). O1 has 1 S at 1.49 Å and 3 Sr (1 at 2.64 and 2 at 2.96 Å). O2 has 1 S at 1.48 Å and 1 Sr at 2.51 Å. O3 has 1 S at 1.50 Å and 3 Sr (1 at 2.63, 1 at 2.68 and 1 at 2.80 Å).", "Formation energy: −2.376 eV per atom, from fcc Sr (space group Fm-3m), orthorhombic S₈ (space group Fddd) and O₂ molecules.", "Magnetism: no moments survive from a start with parallel spins.", "Band gap (vdW-DF3-opt2): 6.08 eV, indirect, from a point near k = (0, 0, 0.3) to Γ. At their nearest, the two edges' k-points lie 0.27 Å⁻¹ apart. The least direct gap is 6.14 eV, at Γ. Here k is in the reciprocal axes of the conventional cell."]}, "run_times": {"this_calculation": ["VASP, vdW-DF3-opt2 single point, 2 runs (24 atoms): 97 s (24 k-points, spin-polarised, light settings) and 2.3 min (72 k-points) on 32 vCPUs (AMD EPYC).", "The learned potential PET-OMat, finite-difference Hessian to precondition DFT's relaxation (24 atoms): 9 s on 4 vCPUs (AMD EPYC).", "VASP, vdW-DF3-opt2 relaxation (24 atoms, 24 k-points, 3 steps): 2.5 min on 32 vCPUs (Intel Xeon).", "VASP, vdW-DF3-opt2 single point with band energies (24 atoms, 36 k-points, bands at 94 k-points): 3.0 min on 32 vCPUs (AMD EPYC).", "Together these used 5.1 vCPU-hours."]}}